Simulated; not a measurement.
{"formula": "CrMnRu4", "space_group": "Amm2", "property": "electric field gradients and quadrupole couplings", "method": {"name": "r²SCAN", "program": "dft", "known_error": "In our tests on 74 crystals, none a known magnet or with a U, 83 quadrupole couplings lay typically 10% from the measured ones, but small ones can be far off, and in four salts with nearly degenerate d orbitals Fe's Mössbauer splittings were mostly 1.6 to 3 times too large."}, "notes": ["The gradients are for atoms at rest. Vzz is the tensor's principal value of largest size. A coupling is the size of eQVzz/h, for the isotope's tabulated quadrupole moment Q (Stone, IAEA, INDC(NDS)-0833, 2021). A site's number counts its element's sites in the structure's order.", "The gradients are those of the magnetic state, whose order, uneven filling of the orbitals or slight distortion can give a site a gradient or an asymmetry that the structure's symmetry forbids. Where it makes a site's atoms differ, the largest is given. An NQR line leaves out the hyperfine field of that order, which would split it.", "The remaining notes are on the crystal's structure and ground state.", "r²SCAN puts the magnetic metals Cr, Fe and Co too low in energy beside many of their compounds, so one that has been made can seem unstable, most of all where that element is among its competing phases.", "r²SCAN can give a metal moments that are too large, or that the real one lacks, and can choose the wrong order."], "structure": {"cell": {"a": 4.255, "b": 2.72, "c": 13.856}, "sites": [["Cr", "2a", 0, 0, 0], ["Mn", "2b", 0.5, 0, 0.2169], ["Ru", "2a", 0, 0, 0.3311], ["Ru", "2a", 0, 0, 0.6693], ["Ru", "2b", 0.5, 0, 0.5491], ["Ru", "2b", 0.5, 0, 0.8876]], "relaxed_in": "r²SCAN", "starting_structure": "a calculated one from the Alexandria database"}, "values": {"sites": {"Cr": {"Vzz_1e21_V_per_m2": 0.87, "asymmetry": 0.63, "isotope": "53Cr", "quadrupole_coupling_size_MHz": 3.15, "highest_NQR_line_MHz": 1.68}, "Mn": {"Vzz_1e21_V_per_m2": -2.0, "asymmetry": 0.37, "Vzz_axis": "at 31° to its shortest bond (to Ru)", "isotope": "55Mn", "quadrupole_coupling_size_MHz": 16.0, "highest_NQR_line_MHz": 4.68}, "Ru1": {"Vzz_1e21_V_per_m2": -1.44, "asymmetry": 0.35, "isotope": "101Ru", "quadrupole_coupling_size_MHz": 16.0, "highest_NQR_line_MHz": 4.69}, "Ru2": {"Vzz_1e21_V_per_m2": -1.79, "asymmetry": 0.65, "isotope": "101Ru", "quadrupole_coupling_size_MHz": 19.9, "highest_NQR_line_MHz": 5.58}, "Ru3": {"Vzz_1e21_V_per_m2": 1.87, "asymmetry": 0.21, "isotope": "101Ru", "quadrupole_coupling_size_MHz": 20.8, "highest_NQR_line_MHz": 6.18}, "Ru4": {"Vzz_1e21_V_per_m2": 2.22, "asymmetry": 0.18, "isotope": "101Ru", "quadrupole_coupling_size_MHz": 24.7, "highest_NQR_line_MHz": 7.36}}}, "ground_state": {"method": "r²SCAN", "program": "dft", "energy_above_hull_meV_per_atom": 90, "magnetic_order": "antiferromagnetic"}, "notes_on_the_results": {"notes": ["By Löwdin's projections, Mn's d orbitals hold 5.59 electrons, and dxy + dx²−y² − (dxz + dyz)/2 − dz² is −0.04, with z along the axis of Vzz. These counts move charge from anions to cations, so they compare only between sites with like neighbours, and to about 0.03 electron. A positive imbalance makes Vzz more positive, but uneven p orbitals, which aren't counted, often outweigh it.", "At Cr, Ru1, Ru2, Ru3 and Ru4, a coarser mesh of k-points may change the gradient by up to a quarter, or by 0.04 × 10²¹ V/m² where it is small."]}, "run_times": {"this_property": ["r²SCAN single point with electric field gradients, 2 runs (12 atoms, spin-polarised): 1.9 min (594 k-points) and 4.1 min (1,248 k-points) on 16 vCPUs (AMD EPYC).", "r²SCAN single point (12 atoms, 594 k-points, spin-polarised): 2.2 min on 16 vCPUs (AMD EPYC).", "Together these used 2.2 vCPU-hours."]}}